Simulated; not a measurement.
{"formula": "ErPdSb", "space_group": "F-43m", "property": "relaxed structure and ground state", "method": {"name": "rVV10", "program": "VASP 6.6.1", "in_general": "The crystal is relaxed with density functional theory in VASP, a plane-wave PAW code, using rVV10, a nonlocal van der Waals functional, with spin. DFT starts from a learned potential's guess (PET-MAD or PET-OMat) where that lies near the starting structure, and from the starting structure too where the guess goes far. A few collinear magnetic orders are tried wherever a moment survives, and the relaxation keeps the starting symmetry unless such an order lowers it. All this is at 0 K, for perfectly ordered crystals, without zero-point energy, spin–orbit coupling or a Hubbard U. VASP gives the energies, forces and stresses, and our own optimiser moves the atoms and the cell, with the stress corrected for the finite cutoff.", "caveats": ["Holding 4f in the core can leave false steps in formation energy against La and Lu, which keep it in the valence. We haven't measured them in rVV10. A frozen 4f shell overstates the lanthanides' contraction. In our r²SCAN tests against measured cells, insulators' volumes were typically 2% too large with Pr or Nd and 1 to 2% too small with Dy to Tm, against 0.5% too large with Y, La or Lu.", "Our PAW files hold the 4f electrons of Er in the core, as those of a trivalent ion, so its 4f moments and levels are left out unless a method treats that shell by name."]}, "notes": ["Er is calculated as trivalent, with its 4f electrons held in the core, so their moment and levels are left out.", "Holding 4f in the core can leave false steps in formation energy against La and Lu, which keep it in the valence. We haven't measured them in rVV10. A frozen 4f shell overstates the lanthanides' contraction. In our r²SCAN tests against measured cells, insulators' volumes were typically 2% too large with Pr or Nd and 1 to 2% too small with Dy to Tm, against 0.5% too large with Y, La or Lu."], "structure": {"cell": {"a": 6.615}, "sites": [["Er", "4a", 0, 0, 0], ["Pd", "4c", 0.25, 0.25, 0.25], ["Sb", "4b", 0.5, 0.5, 0.5]], "relaxed_in": "rVV10", "starting_structure": "a calculated one from the Materials Project", "before_relaxation": {"space_group": "F-43m", "cell": {"a": 6.524}, "sites": [["Er", "4a", 0, 0, 0], ["Pd", "4c", 0.25, 0.25, 0.25], ["Sb", "4b", 0.5, 0.5, 0.5]]}}, "values": {"volume_Å3_per_atom": 24.12, "density_g_per_cm3": 9.08, "formation_energy_eV_per_atom": -1.03, "band_gap_eV": 0.19, "least_direct_gap_eV": 0.48, "magnetic_order_without_4f_moments": "none"}, "notes_on_the_results": {"notes": ["Relaxed ErPdSb: space group F-43m, 3 atoms in the primitive cell, 24.12 Å³ per atom, 9.08 g/cm³", "Neighbours: Er has 4 Pd at 2.86 Å and 6 Sb at 3.31 Å. Pd has 4 Er at 2.86 Å and 4 Sb at 2.86 Å. Sb has 4 Pd at 2.86 Å and 6 Er at 3.31 Å.", "Formation energy: −1.030 eV per atom, from hcp Er (space group P6_3/mmc), fcc Pd (space group Fm-3m, ferromagnetic in rVV10, unlike the real metal) and rhombohedral Sb (space group R-3m).", "Magnetism: no moments survive from a start with parallel spins. Er's 4f moment is left out, since its 4f electrons are held in the core.", "Band gap (rVV10): 0.19 eV, indirect, from Γ to X. The least direct gap is 0.48 eV, at Γ."]}, "run_times": {"this_calculation": ["VASP, rVV10 single point, 3 runs (3 atoms): from 15 s (7×7×7 k-mesh) to 26 s (8×8×8 k-mesh) on 16 vCPUs, summing to 59 s.", "The learned potential PET-OMat, finite-difference Hessian to precondition DFT's relaxation (3 atoms): 14 s on 4 vCPUs (AMD EPYC).", "VASP, rVV10 relaxation (3 atoms, 5×5×5 k-mesh, 3 steps): 52 s on 16 vCPUs (AMD EPYC).", "VASP, rVV10 single point with band energies (3 atoms, 7×7×7 k-mesh, bands at 81 k-points): 37 s on 16 vCPUs (Intel Xeon).", "Together these used 40 vCPU-minutes."]}}